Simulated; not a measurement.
{"material": "amorphous SiO₂/largely crystalline HfO₂ with an oxide layer of 50% La and 50% Zr, at 3.6×10¹⁴ cations/cm²", "family": "thinner and thicker dipole layers between amorphous silica and largely crystalline hafnia", "design": {"dopant": "La", "codopant": "Zr", "share": 50, "cations": 4}, "added_cations_1e14_per_cm2": {"La": 1.81, "Zr": 1.81}, "method": "Learned potentials made this structure. NEP89 quenched the two films, and PET-MAD relaxed them, and then, with every mass set to 25 u, melted the middle of the stack at 5000 K, held it at 3200 K for 4.5 ps, cooled it to 1400 K in 9 ps and then to 100 K, and relaxed it. r²SCAN at 500 eV (PAW, Γ point, dipole correction) then relaxed it for up to 12 steps, towards 0.12 eV/Å. Atoms tagged 0 stayed where the potentials put them, and those tagged 2 moved as one body. The undoped stacks' and crystalline oxides' values were calculated beforehand in the DFT code, with the same PAW files. A threshold shift is the vacuum step of a blank, which is the same stack with a layer of HfO₂, less this stack's. The blank's layer has as many cations as this one. What HSE06 adds to the blank is taken from a blank with eight. No cell was tested for whether bonds still join the silica to the hafnia.", "check_against_measurements": "At this dose the method failed its check. With La, Al and Y, mean shifts from the blank were 0.165 V off, where predicting no shift gives 0.166, though the three came out in the measured order. From the stack with no layer, which wasn't the check's zero, they were 0.05 V off. The measured values were interpolated or scaled from other doses, and the other elements and quantities are unchecked at this one. Measured with La alone, in other stacks: −55 mV for each 10¹⁴/cm² (Suarez-Segovia et al., IEEE Electron Device Letters), and −0.35 V from a cap of unknown dose (Sato et al., VLSI Symposium 2008). No measured shift was compared for Zr.", "limits": "There is no silicon channel, gate metal or fixed charge, and the layer was put at the interface by hand. The potentials have no explicit long-range electrostatics. PET-MAD's energies favour large dipoles more than r²SCAN's do, so it probably exaggerates differences between layers. The slab's free faces can set its gap. The melt's height is fixed by an assumed volume for each oxide, which the added thickness mostly repeats.", "note": "This is one small glass. Its step scatters from glass to glass by 0.6 to 1.2 V, depending on the layer, so only the mean of many is a prediction. A state's shares are as the DFT code divides it among the atoms, and another division would give other shares.", "zero_of_the_shifts": "The blank only adds HfO₂ to HfO₂, which should shift nothing, yet its vacuum step lies 0.21 ± 0.05 V from that of the stack with no layer, for an unknown cause. So the zero of these shifts is unsure by about that much, and those from the blank were mostly more negative than the measured ones.", "threshold_shift_of_all_cells_V": {"mean": -0.257, "standard_error": 0.071, "cells": 127, "mean_from_the_stack_with_no_layer": -0.046}, "r2SCAN": {"vacuum_step_hafnia_less_silica_eV": -2.53, "slab_gap_eV": 3.557, "highest_filled_state_shares": {"Si": 0.02, "O": 0.95, "Hf": 0.0, "Zr": 0.01, "La": 0.02}, "lowest_empty_state_shares": {"Si": 0.0, "O": 0.4, "Hf": 0.6, "Zr": 0.0, "La": 0.0}, "threshold_shift_V": 0.366, "largest_force_left_eV_per_angstrom": 0.057, "dopants": {"La": {"effective_coordination_number": 4.68, "oxygen_bond_angstrom": 2.368, "share_of_its_oxygens_on_Si": 0.42, "share_of_its_oxygens_on_Hf": 0.67}, "Zr": {"effective_coordination_number": 4.74, "oxygen_bond_angstrom": 2.067, "share_of_its_oxygens_on_Si": 0.33, "share_of_its_oxygens_on_Hf": 0.56}}, "Si_O_Si_bridges": 43, "oxygens_on_one_Si": 10, "O_O_bonds": 0}, "structure_from_the_learned_potentials": {"cell_angstrom": [10.5, 10.5, 28.0], "elements": "Si Si O O Si O Si O O O O O Si O O O Si O O O O Si O O Si O O O O O Si O O O O O O Si O O Si O O O Si O O O O O O Si O Si O O O Si O Si Si O Si Si Si Si Si O Si O Si O O O O Hf O Hf O O Hf O O Hf Hf Hf O Hf Hf O Hf O O O O O O O O Hf Hf O O O Hf Hf O Hf O O O O O Hf O O Hf Hf O O O Hf O O O O O Hf O O O Hf Hf O O O O Hf Hf Hf O O O O O Zr La O O O O La O O Zr", "tags": "11101100101010010100111100111001100011101110011100100000011110100000011022212222111112112111122221212221221222112112221111211121112221221121212111111111111", "positions_angstrom": [[8.464, 7.652, 11.37], [1.337, 4.805, 11.152], [9.422, 7.698, 10.059], [8.092, 8.083, 7.81], [0.24, 2.916, 9.123], [9.293, 8.266, 12.592], [3.524, 4.917, 7.835], [3.116, 3.634, 6.891], [2.519, 8.828, 10.145], [4.098, 6.416, 5.343], [4.541, 3.038, 11.536], [0.769, 2.7, 5.914], [2.843, 7.569, 11.143], [2.774, 8.664, 6.313], [2.64, 6.227, 7.476], [7.631, 1.45, 9.747], [5.498, 5.743, 5.976], [0.544, 4.376, 9.788], [1.29, 6.825, 5.388], [4.812, 10.078, 5.907], [4.936, 9.882, 10.645], [4.886, 3.587, 10.052], [2.401, 6.28, 14.624], [2.954, 0.951, 10.919], [6.309, 0.128, 6.102], [5.06, 5.32, 7.482], [7.504, 7.14, 14.283], [4.5, 7.359, 11.049], [3.626, 4.365, 9.359], [6.863, 2.955, 7.545], [2.055, 2.389, 6.87], [5.177, 2.219, 9.217], [2.411, 8.126, 12.563], [10.346, 6.828, 7.729], [1.585, 2.335, 8.429], [8.13, 5.674, 8.823], [2.194, 6.136, 10.759], [8.655, 2.116, 10.81], [8.434, 1.628, 12.3], [6.619, 6.899, 5.919], [3.156, 2.27, 11.907], [10.164, 1.88, 10.222], [7.081, 8.46, 11.049], [3.594, 10.123, 8.342], [2.75, 7.057, 6.082], [7.942, 6.098, 11.473], [6.111, 4.619, 10.158], [2.036, 3.391, 11.616], [6.418, 1.572, 5.342], [9.166, 7.465, 5.488], [8.469, 3.723, 10.691], [3.431, 10.082, 6.736], [10.021, 4.987, 5.977], [7.791, 7.989, 6.202], [2.642, 0.963, 6.372], [6.151, 4.342, 5.368], [6.517, 0.387, 7.687], [5.518, 8.577, 11.398], [0.499, 5.188, 12.474], [3.458, 10.15, 9.984], [2.691, 2.152, 15.111], [9.66, 3.036, 7.897], [7.662, 5.031, 10.268], [9.029, 7.041, 8.649], [10.364, 6.546, 6.118], [6.956, 3.012, 5.912], [6.589, 1.735, 8.572], [8.534, 3.008, 5.515], [9.867, 3.431, 6.323], [1.131, 5.428, 16.93], [6.482, 8.428, 14.291], [7.341, 9.453, 5.649], [5.866, 7.267, 22.652], [8.258, 9.016, 20.644], [3.058, 0.266, 22.599], [5.438, 3.956, 16.906], [5.537, 2.017, 20.841], [9.675, 0.263, 21.13], [5.866, 0.267, 22.652], [3.009, 9.018, 20.642], [0.12, 7.33, 17.154], [7.027, 0.308, 18.036], [0.9, 9.422, 17.909], [3.008, 2.126, 18.497], [0.232, 3.596, 17.38], [7.01, 9.016, 22.229], [9.371, 7.2, 18.916], [8.17, 1.888, 18.503], [4.424, 7.267, 21.125], [9.374, 0.265, 19.053], [2.681, 8.956, 18.618], [9.452, 3.718, 18.992], [2.207, 0.616, 15.435], [5.537, 5.516, 20.84], [3.008, 2.018, 20.643], [0.616, 0.263, 22.655], [3.008, 5.52, 20.643], [9.86, 0.154, 14.753], [8.306, 3.768, 22.604], [7.917, 5.616, 18.555], [1.762, 5.514, 22.23], [5.866, 3.768, 22.654], [0.287, 9.015, 20.842], [3.217, 2.035, 13.55], [7.011, 5.516, 22.23], [1.761, 2.014, 22.23], [9.336, 2.009, 16.832], [7.011, 2.015, 22.23], [0.616, 3.765, 22.658], [3.057, 3.766, 22.598], [6.817, 7.541, 18.542], [4.117, 5.561, 16.988], [8.258, 2.018, 20.645], [5.198, 7.294, 17.3], [6.65, 3.684, 15.32], [3.058, 7.267, 22.601], [9.674, 7.264, 21.13], [4.425, 3.768, 21.126], [0.758, 8.689, 15.566], [6.602, 5.744, 16.856], [6.928, 3.603, 18.254], [2.699, 5.524, 18.484], [0.286, 5.514, 20.843], [9.938, 6.638, 15.081], [4.108, 7.223, 19.058], [9.337, 4.003, 14.618], [0.286, 2.015, 20.845], [9.338, 8.653, 14.528], [4.278, 3.71, 18.859], [8.967, 8.672, 16.751], [0.618, 7.264, 22.655], [1.763, 9.013, 22.229], [9.674, 3.764, 21.131], [1.578, 7.169, 18.648], [8.307, 7.267, 22.604], [8.307, 0.265, 22.602], [3.715, 0.29, 18.923], [8.11, 9.182, 18.494], [4.426, 0.268, 21.127], [0.48, 0.209, 16.413], [5.536, 9.017, 20.839], [5.464, 8.136, 15.49], [8.258, 5.518, 20.645], [1.478, 3.254, 15.27], [9.128, 5.325, 17.036], [0.866, 5.209, 14.424], [3.008, 8.512, 14.59], [3.608, 8.57, 16.973], [1.256, 1.74, 17.602], [1.707, 3.797, 18.791], [7.477, 9.679, 14.487], [8.222, 1.788, 14.465], [5.45, 8.696, 13.049], [3.809, 2.564, 16.36], [8.077, 5.34, 15.232]]}, "structure_after_r2SCAN": {"cell_angstrom": [10.5, 10.5, 28.0], "elements": "Si Si O O Si O Si O O O O O Si O O O Si O O O O Si O O Si O O O O O Si O O O O O O Si O O Si O O O Si O O O O O O Si O Si O O O Si O Si Si O Si Si Si Si Si O Si O Si O O O O Hf O Hf O O Hf O O Hf Hf Hf O Hf Hf O Hf O O O O O O O O Hf Hf O O O Hf Hf O Hf O O O O O Hf O O Hf Hf O O O Hf O O O O O Hf O O O Hf Hf O O O O Hf Hf Hf O O O O O Zr La O O O O La O O Zr", "tags": "11101100101010010100111100111001100011101110011100100000011110100000011022212222111112112111122221212221221222112112221111211121112221221121212111111111111", "positions_angstrom": [[8.318, 7.576, 11.338], [1.194, 4.754, 11.151], [9.336, 7.694, 10.081], [8.092, 8.083, 7.81], [0.226, 2.879, 9.106], [9.096, 8.158, 12.6], [3.524, 4.917, 7.835], [3.116, 3.634, 6.891], [2.387, 8.793, 10.044], [4.098, 6.416, 5.343], [4.432, 2.971, 11.534], [0.769, 2.7, 5.914], [2.68, 7.522, 11.035], [2.774, 8.664, 6.313], [2.64, 6.227, 7.476], [7.631, 1.406, 9.729], [5.498, 5.743, 5.976], [0.466, 4.341, 9.764], [1.29, 6.825, 5.388], [4.812, 10.078, 5.907], [4.778, 9.813, 10.704], [4.834, 3.539, 10.058], [2.056, 6.104, 14.574], [2.824, 0.92, 10.856], [6.309, 0.128, 6.102], [5.06, 5.32, 7.482], [7.179, 6.936, 14.261], [4.324, 7.265, 10.928], [3.605, 4.354, 9.36], [6.863, 2.955, 7.545], [2.055, 2.389, 6.87], [5.168, 2.182, 9.226], [2.224, 8.092, 12.444], [10.346, 6.828, 7.729], [1.585, 2.335, 8.429], [8.13, 5.674, 8.823], [2.022, 6.083, 10.741], [8.659, 2.07, 10.778], [8.406, 1.534, 12.249], [6.619, 6.899, 5.919], [3.029, 2.21, 11.864], [10.17, 1.833, 10.209], [6.906, 8.349, 11.059], [3.594, 10.123, 8.342], [2.75, 7.057, 6.082], [7.865, 6.018, 11.452], [6.082, 4.542, 10.172], [1.936, 3.37, 11.638], [6.418, 1.572, 5.342], [9.166, 7.465, 5.488], [8.453, 3.672, 10.667], [3.431, 10.082, 6.736], [10.021, 4.987, 5.977], [7.791, 7.989, 6.202], [2.642, 0.963, 6.372], [6.151, 4.342, 5.368], [6.517, 0.387, 7.687], [5.334, 8.453, 11.369], [0.266, 5.078, 12.431], [3.348, 10.11, 9.956], [2.379, 1.902, 15.012], [9.66, 3.036, 7.897], [7.634, 4.969, 10.226], [9.029, 7.041, 8.649], [10.364, 6.546, 6.118], [6.956, 3.012, 5.912], [6.589, 1.735, 8.572], [8.534, 3.008, 5.515], [9.867, 3.431, 6.323], [0.734, 5.129, 16.86], [6.15, 8.213, 14.286], [7.341, 9.453, 5.649], [5.403, 6.923, 22.576], [7.796, 8.672, 20.569], [2.596, -0.078, 22.524], [5.072, 3.642, 16.808], [5.074, 1.673, 20.765], [9.213, -0.081, 21.054], [5.403, -0.077, 22.576], [2.546, 8.674, 20.567], [-0.267, 7.059, 17.106], [6.599, -0.001, 17.971], [0.503, 9.132, 17.847], [2.617, 1.814, 18.42], [-0.184, 3.301, 17.306], [6.547, 8.672, 22.154], [8.944, 6.869, 18.856], [7.761, 1.568, 18.423], [3.961, 6.923, 21.05], [8.942, -0.064, 18.984], [2.268, 8.631, 18.542], [9.05, 3.356, 18.926], [1.851, 0.369, 15.295], [5.074, 5.172, 20.764], [2.545, 1.674, 20.567], [0.154, -0.081, 22.58], [2.545, 5.176, 20.567], [9.499, -0.095, 14.722], [7.844, 3.424, 22.528], [7.492, 5.324, 18.477], [1.299, 5.17, 22.154], [5.403, 3.424, 22.578], [-0.176, 8.671, 20.766], [3.03, 1.868, 13.497], [6.548, 5.172, 22.155], [1.299, 1.67, 22.154], [8.948, 1.704, 16.769], [6.548, 1.672, 22.155], [0.153, 3.421, 22.582], [2.594, 3.422, 22.522], [6.383, 7.232, 18.468], [3.723, 5.222, 16.91], [7.795, 1.674, 20.57], [4.779, 6.965, 17.21], [6.308, 3.391, 15.254], [2.595, 6.923, 22.526], [9.211, 6.92, 21.055], [3.962, 3.424, 21.05], [0.392, 8.433, 15.516], [6.21, 5.446, 16.768], [6.519, 3.285, 18.184], [2.285, 5.204, 18.392], [-0.177, 5.171, 20.768], [9.574, 6.368, 15.071], [3.691, 6.886, 18.979], [9.014, 3.754, 14.588], [-0.177, 1.671, 20.769], [8.987, 8.407, 14.521], [3.859, 3.389, 18.803], [8.568, 8.356, 16.717], [0.155, 6.92, 22.579], [1.3, 8.669, 22.153], [9.211, 3.42, 21.055], [1.16, 6.852, 18.602], [7.844, 6.923, 22.529], [7.845, -0.079, 22.527], [3.297, -0.041, 18.854], [7.665, 8.877, 18.42], [3.963, -0.076, 21.051], [0.137, -0.061, 16.33], [5.074, 8.673, 20.764], [5.127, 7.938, 15.486], [7.795, 5.175, 20.569], [1.183, 3.009, 15.166], [8.722, 4.982, 16.992], [0.562, 4.98, 14.386], [2.664, 8.338, 14.511], [3.162, 8.198, 16.895], [0.891, 1.456, 17.491], [1.3, 3.478, 18.707], [7.134, 9.47, 14.474], [7.876, 1.537, 14.348], [5.166, 8.476, 13.02], [3.469, 2.245, 16.29], [7.732, 5.076, 15.167]]}, "run_times": ["melt and quench of 2 cells with the learned potential PET-MAD, 64 runs (155 atoms): 3,767 to 5,596 s each on 4 vCPUs (AMD EPYC, Intel Xeon).", "r²SCAN relaxation, 128 runs (155 atoms): 109 to 782 s each on 16 vCPUs (AMD EPYC, Intel Xeon).", "HSE06 single point, 3 runs (155 atoms): 532 to 714 s each on 16 vCPUs (AMD EPYC, Intel Xeon)."]}